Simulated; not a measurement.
{"formula": "TlSc2F7", "space_group": "Cmmm", "property": "refractive index and optical absorption", "method": {"name": "r²SCAN by independent particles, moved to HSE06's gap, without excitons, local fields, phonons or spin–orbit coupling", "program": "dft", "known_error": "In our tests on 54 crystals with direct gaps over 1.2 eV, it missed the refractive index measured below the gap by 3% on average, while Abbe numbers were about a quarter too high, and absorption near the edge was often only half the measured."}, "notes": ["If p, d or f levels of Tl form a band edge, spin–orbit coupling mixes them, which can brighten a weak or forbidden transition, though not one that parity forbids.", "The onsets rest on HSE06's gap, which is too narrow in such halides, and leave out excitons, which lower a real edge and so take back part of that error. In our tests on five, that gap lay from 1.5 eV under the measured edge of absorption to 0.3 above it.", "In our tests on five halides of Tl or Pb, HSE06's gap with the coupling was 0.4 to 1.0 eV narrower than the measured one.", "Coordinates of k are in the reciprocal axes of the conventional cell.", "The remaining notes are on the crystal's structure and ground state.", "The gap of a halide in r²SCAN is typically 25 to 35% too narrow, by our tests."], "values": {"refractive_index_at_long_wavelengths": 1.63, "electronic_permittivity": 2.66, "refractive_index_at_589_nm": 1.65, "refractive_index_at_589_nm_by_polarisation": {"along a": 1.66, "along b": 1.65, "along c": 1.64}, "birefringence_at_long_wavelengths": 0.018, "birefringence_at_589_nm": 0.021, "abbe_number": 53, "onset_of_direct_absorption_at_1_per_μm_eV": 6.9, "onset_above_band_gap_eV": 0.71, "onset_of_direct_absorption_at_10_per_μm_eV": 7.21, "direct_absorption_at_589_nm_per_μm": 0, "efficiency_of_an_ideal_solar_cell_0.5_μm_thick_by_direct_absorption_percent": 0.0}, "structure": {"cell": {"a": 6.532, "b": 10.792, "c": 4.068}, "sites": [["Tl", "2a", 0, 0, 0], ["Sc", "4j", 0, 0.3088, 0.5], ["F", "2c", 0.5, 0, 0.5], ["F", "4i", 0, 0.302, 0], ["F", "8q", 0.1895, 0.1475, 0.5]], "relaxed_in": "r²SCAN", "starting_structure": "a calculated one, made by putting other elements into a structure from the Materials Project or the Crystallography Open Database and relaxing it with the learned potential PET-OMat"}, "ground_state": {"method": "r²SCAN", "program": "dft", "energy_above_hull_meV_per_atom": 0, "magnetic_order": "none"}, "notes_on_the_results": {"notes": ["Every transition is moved up by 1.24 eV, which makes the least direct gap 6.46 eV, as in HSE06. The band gap in HSE06 is 6.19 eV, and without phonons nothing is absorbed between the two.", "The transition across r²SCAN's least direct gap, at the zone-boundary point k = (0, 1, 0), is forbidden or nearly so: its Kane energy 2|p|²/m is under 0.01 eV. The first transition at that point whose mean Kane energy is 1 eV or more lies 0.96 eV higher.", "Direct absorption that is under 1 per μm, but can still matter in a thick piece, begins at the least direct gap of 6.46 eV.", "The polarisations' onsets lie close together: their spread, from where one reaches 1 per μm to where all do, is 0.03 eV.", "Up to 13 eV, the mean ε₂, smoothed by 0.1 eV, has peaks of 4.7 at 9.2 eV and 4.0 at 10.9 eV."]}, "run_times": {"this_property": ["HSE06 single point with band energies (10 atoms, 45 k-points, bands at 5 k-points): 16 s on 16 vCPUs (Intel Xeon).", "r²SCAN single point with independent-particle optics (10 atoms, 120 k-points, 60-point k-mesh for the optics, 84 bands, k·p interpolation between the k-points): 41 s on 4 vCPUs (Intel Xeon).", "r²SCAN single point with independent-particle optics (10 atoms, 120 k-points, 1 k-point for the optics, 30 empty bands): 12 s on 4 vCPUs (Intel Xeon).", "Together these used 7.8 vCPU-minutes."]}}